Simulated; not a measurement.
{"formula": "CuZnW2O8", "space_group": "P1", "property": "lattice thermal conductivity", "of": {"temperature_K": 600}, "method": {"name": "the phonons' Boltzmann equation with three-phonon, four-phonon and isotope scattering but none by spins, and wave-like tunnelling between branches, on forces from r²SCAN", "program": "The DFT code, phono3py 4.13 and FourPhonon 1.3, with our own scripts for the force constants", "known_error": "In our test of r²SCAN near 300 K on 7 crystals with such strongly damped phonons, it was typically a factor of 1.4 from the measured value, and mostly too low. None of those was a metal or a magnet, or held hydrogen."}, "notes": ["The crystal is taken as perfectly ordered, and any mixing of its elements on one kind of site, as in a solid solution, would usually lower the conductivity, and greatly if their masses differ widely.", "The conductivity is a mean over directions, for the perfect lattice as it is at 0 K, whether or not that survives to this temperature.", "The force constants were fitted to the forces in 142 randomly displaced supercells, with Born charges found by perturbation theory with PBEsol+U, on the crystal as relaxed in that, with a U of 7 eV on Cu and 6.2 eV on W.", "The forces are those of the antiferromagnetic state that was calculated, at 0 K. Heat that the spins carry is left out, and so is their scattering of phonons. That scattering would lower the lattice's part, above all where the spins are disordered. In our test at 300 K, MnF₂, MnO and MnTe, and NiO and Fe₂O₃ with a U, came out at 0.7 to 1.4 times their measured conductivities, but Cr₂O₃ at 3.4 times.", "The strongest bonds set the cubic forces' share, which says little of a loosely held atom.", "The carriers' medians are weighted by the heat that each mode carries, and that of the free path needn't be the product of the other two. These medians follow whichever modes still carry the heat, so more scattering can raise them.", "The carriers' speed along a direction is only its part that way, and the figures that name no direction are of the mean.", "Branches are counted from the lowest at each wavevector.", "The phonons' mesh has 891 wavevectors, and a listed mode's share of the heat is that of all its equivalent wavevectors together. The modes nearest Γ also stand for the longer waves that the mesh misses, so their shares, and those of the lowest frequencies, depend on the mesh. The four-phonon rates are sampled at random, so the lifetime and share of a mode that is scattered mostly that way can be far off.", "Tunnelling between branches is in the conductivity, and is left out of the shares of the heat and of the medians.", "An element's sites are numbered in the order in which the structure lists them.", "The heat capacity and the diffusivity too are the vibrations' alone.", "Wavevectors q are in the reciprocal axes of the conventional cell.", "The values leave out spin–orbit coupling.", "The remaining notes are on the crystal's structure and ground state.", "r²SCAN can choose the wrong magnetic order, or give one to a crystal that really has none."], "caution": "Some of these results are doubtful; see the notes after them.", "values": {"conductivity_W_per_m_K": 2.4, "conductivity_by_axis_W_per_m_K": {"a": 2.2, "b": 3.2, "c": 1.7}, "principal_conductivities_W_per_m_K": [1.5, 2.4, 3.3], "isotopically_pure_conductivity_W_per_m_K": 2.4, "conductivity_in_100_nm_grains_W_per_m_K": 2.1, "conductivity_by_axis_within_one_100_nm_grain_W_per_m_K": {"a": 1.9, "b": 2.8, "c": 1.5}, "frequency_below_which_heat_is_carried_in_100_nm_grains_cm-1": {"50%": 66, "90%": 385}, "percent_of_heat_by_the_lowest_three_branches_in_100_nm_grains": 68, "lattice_thermal_diffusivity_mm2_per_s": 0.7, "isochoric_heat_capacity_MJ_per_m3_K": 3.44, "heat_carriers": {"median_free_path_nm": 9.1, "median_speed_km_per_s": 2.5, "median_lifetime_ps": 3.4, "percent_of_heat_capacity_that_carries_half_the_heat": 0.95}, "heat_carriers_along_the_best_direction": {"median_speed_km_per_s": 2.2, "median_lifetime_ps": 3.2, "percent_of_heat_capacity_that_carries_half_the_heat": 0.71}, "heat_carriers_along_the_worst_direction": {"median_speed_km_per_s": 1.5, "median_lifetime_ps": 3.7, "percent_of_heat_capacity_that_carries_half_the_heat": 0.49}, "frequency_below_which_heat_is_carried_cm-1": {"50%": 60, "90%": 344}, "percent_of_heat_by_frequency_cm-1": {"0 to 100": 74, "100 to 200": 9, "200 to 300": 5, "300 to 400": 5, "400 to 500": 1, "500 to 600": 1, "600 to 700": 2, "over 700": 4}, "percent_of_heat_by_branch": {"1": 25, "2": 25, "3": 23, "4": 4, "5": 1, "6": 1, "7 to 36": 21}, "modes_that_carry_the_most_heat": [{"branch": 3, "at": "q = (1/11, 0, 0)", "equivalent_wavevectors": 2, "frequency_cm-1": 35, "speed_km_per_s": 5.6, "lifetime_ps": 17, "percent_of_heat": 3.5}, {"branch": 3, "at": "q = (0, 1/9, 0)", "equivalent_wavevectors": 2, "frequency_cm-1": 46, "speed_km_per_s": 6.0, "lifetime_ps": 8.2, "percent_of_heat": 2.5}, {"branch": 3, "at": "q = (0, 0, 1/9)", "equivalent_wavevectors": 2, "frequency_cm-1": 32, "speed_km_per_s": 5.2, "lifetime_ps": 11, "percent_of_heat": 1.9}, {"branch": 1, "at": "q = (1/11, 0, 1/9)", "equivalent_wavevectors": 2, "frequency_cm-1": 21, "speed_km_per_s": 2.6, "lifetime_ps": 34, "percent_of_heat": 1.4}, {"branch": 2, "at": "q = (0, 0, 1/9)", "equivalent_wavevectors": 2, "frequency_cm-1": 18, "speed_km_per_s": 2.9, "lifetime_ps": 25, "percent_of_heat": 1.3}, {"branch": 1, "at": "q = (0, 1/9, 0)", "equivalent_wavevectors": 2, "frequency_cm-1": 21, "speed_km_per_s": 2.9, "lifetime_ps": 18, "percent_of_heat": 1.2}, {"branch": 3, "at": "q = (1/11, 0, 1/9)", "equivalent_wavevectors": 2, "frequency_cm-1": 35, "speed_km_per_s": 4.6, "lifetime_ps": 9.3, "percent_of_heat": 1.2}, {"branch": 3, "at": "q = (0, 1/9, 1/9)", "equivalent_wavevectors": 2, "frequency_cm-1": 52, "speed_km_per_s": 5.4, "lifetime_ps": 6.4, "percent_of_heat": 1.2}], "heat_capacity_weighted_anharmonic_linewidth_percent_of_frequency": 5.2, "cubic_forces_at_classical_thermal_displacements_percent_of_harmonic": 21, "four_phonon_percent_of_heat_carrying_phonons_scattering": 16, "tunnelling_percent_of_conductivity": 24}, "structure": {"cell": {"a": 4.688, "b": 4.884, "c": 5.808, "alpha": 88.83, "beta": 85.09, "gamma": 88.15}, "sites": [["Cu", "1a", 0, 0, 0], ["Zn", "1a", 0.9919, 0.485, 0.6511], ["W", "1a", 0.4917, 0.5083, 0.1599], ["W", "1a", 0.5128, 0.0003, 0.5175], ["O", "1a", 0.2388, 0.149, 0.7252], ["O", "1a", 0.2492, 0.6704, 0.9769], ["O", "1a", 0.289, 0.6886, 0.4508], ["O", "1a", 0.2891, 0.2024, 0.2498], ["O", "1a", 0.7225, 0.3128, 0.4427], ["O", "1a", 0.7217, 0.8235, 0.2225], ["O", "1a", 0.7504, 0.8315, 0.6982], ["O", "1a", 0.7666, 0.3416, 0.9657]], "relaxed_in": "r²SCAN", "starting_structure": "a calculated one from the Materials Project"}, "ground_state": {"method": "r²SCAN", "program": "dft", "energy_above_hull_meV_per_atom": 8, "magnetic_order": "antiferromagnetic"}, "notes_on_the_results": {"notes": ["The direction of the lowest principal value lies 30° from c.", "The conductivity would be 16% higher without four-phonon scattering, and unchanged in the relaxation-time approximation.", "Our own correction for the longest sound waves, which phono3py's mesh samples poorly, gives 9% of the conductivity.", "The grains' walls are taken to scatter every phonon. The conductivity in grains includes 0.59 W/(m K) of tunnelling, which was calculated again with the walls' scattering added to the modes' widths. The values by axis within one grain include tunnelling.", "Tunnelling isn't calculated again for the mean values without four-phonon scattering and with one isotope of each element, but is held at 0.59 W/(m K).", "By the fitted force constants, the lowest optical mode at Γ is 84 cm⁻¹, moving the atoms mostly along a, with 62% of its kinetic energy on W (33% on W1 and 28% on W2) and 24% on Zn; and the lowest mode of the waves that double the cell, at q = (0, 0, 1/2), is 51 cm⁻¹, with 60% of its kinetic energy on W (39% on W2 and 22% on W1), 21% on Zn and 16% on O. A mode can be low because its atoms are heavy, so these shares needn't show which atom is held most loosely.", "At 600 K its phonons are strongly damped. Heat then also shifts their frequencies, which is left out, and can change the value by a third or more.", "A separate calculation of its harmonic spectrum, by frozen waves, found no imaginary mode at its own wavevectors.", "The remaining notes are on the crystal's structure and ground state.", "Without a U, the gap in r²SCAN of a compound with moments on an open d shell can be several times too narrow."]}, "run_times": {"this_property": ["Drawing of randomly displaced supercells: 4 s on 4 vCPUs (AMD EPYC).", "r²SCAN single point, 146 runs (spin-polarised): from 18 s (72 atoms, 8 k-points) to 2.6 min (120 atoms, 12 k-points) on 16 vCPUs (AMD EPYC), summing to 2.0 h.", "PBEsol+U single point, 4 runs (24 atoms, spin-polarised): from 13 s (24 k-points, light settings) to 5.1 min (150 k-points) on 4 vCPUs, summing to 6.0 min.", "PBEsol+U single point (24 atoms, 24 k-points, spin-polarised, light settings): 5 s on 16 vCPUs (AMD EPYC).", "PBEsol+U search for the lowest filling of the orbitals, 2 runs (24 atoms, 12 k-points, spin-polarised, light settings): 24 to 54 s each on 4 vCPUs (Intel Xeon).", "PBEsol+U relaxation (24 atoms, 36 k-points, spin-polarised, 6 steps): 16 s on 16 vCPUs (AMD EPYC).", "PBEsol+U single point with band energies, 2 runs (24 atoms, 150 k-points, spin-polarised): 4 s (bands at 15 k-points) and 5 s (bands at 156 k-points) on one H100 GPU.", "PBEsol+U single point with band energies (24 atoms, 150 k-points, bands at 67 k-points, spin-polarised): 34 s on 16 vCPUs (AMD EPYC).", "PBEsol+U DFPT permittivity and Born charges with their ground state (24 atoms, 54 k-points, further k-points of its own for the field's response, spin-polarised): 88 s on 16 vCPUs (AMD EPYC).", "phono3py and FourPhonon, phonon Boltzmann transport with three-phonon scattering and randomly sampled four-phonon processes, after a fit of force constants to given forces (12 atoms, 891 three-phonon q-points): 20 min on 16 vCPUs (AMD EPYC).", "Together these used 38 vCPU-hours and 10 s of an H100."]}}